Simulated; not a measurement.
{"material": "Si₀.₂₁₈₇₅Ge₀.₇₈₁₂₅/Si₀.₃₄₃₇₅Ge₀.₆₅₆₂₅ on Si₀.₇₅Ge₀.₂₅(110)", "family": "junctions of silicon, germanium and tin", "design": {"substrate": "Si0.75Ge0.25", "face": "110", "first": "Si0.21875Ge0.78125", "second": "Si0.34375Ge0.65625"}, "junction": "Si₀.₂₁₈₇₅Ge₀.₇₈₁₂₅/Si₀.₃₄₃₇₅Ge₀.₆₅₆₂₅ on Si₀.₇₅Ge₀.₂₅(110)", "substrate": "Si0.75Ge0.25", "face": "110", "method": "VASP. Each layer is strained to the substrate's lattice and relaxed in r²SCAN+rVV10. Its band edges are HSE06's, plus the shift that spin–orbit coupling gives the valence edge in r²SCAN. A superlattice of the two, relaxed in r²SCAN, lines them up. An alloy's conduction edge is the centre of its lowest unfolded valley. Its valence edge comes from the centre of its cell's three top levels, split again by the standard three-band formula, with its parents' calculated splitting under this strain and the cell's own strength of spin–orbit coupling.", "check_against_measurements": {"summary": "Against 19 measured junctions on (001), the barrier for holes missed by 0.10 eV on average, which passed narrowly. Most were measured by only one laboratory each, 17 have pure silicon as one side, and only three differ in tin, by up to 10%. The four barriers for electrons all join silicon to alloys with at most 35% germanium, so those in germanium-rich or tin alloys are unchecked, as are junctions of germanium with its tin alloys, the (110) face and the gaps.", "properties": {"barrier for holes": {"bar": "met", "least_change_taken_as_resolved": "0.2 eV"}, "barrier for electrons": {"bar": "missed, with only four measured junctions against the six needed, though those were 0.05 eV off on average", "least_change_taken_as_resolved": "0.2 eV"}}}, "limits": "The atoms are at rest and the interfaces abrupt. Each layer is taken as coherent and uniform, whether or not it could be grown so. This method's gaps are mostly too small, by up to about 0.3 eV in cubic III–V compounds, 0.5 in cubic II–VI ones and 0.9 in ZnO, so it can close a narrow gap that is really open. Against the centre of the top levels in cells of 256 atoms, in r²SCAN without spin–orbit coupling, an alloy's valence edge was mostly within 0.04 eV, but up to 0.12 too low in alloys of very unlike anions, whose highest, partly localised level lay up to 0.18 above it. The small cell also mixes the valleys, so the conduction edge can lie 0.3 eV above the cell's lowest level, and is then uncertain by about 0.1.", "definition": "A barrier is the step in energy that a carrier meets in passing from the first layer into the second, as the mean of the superlattice's two interfaces. For electrons it is the second layer's conduction edge less the first's, and for holes the first layer's valence edge less the second's.", "barriers_eV": {"HSE06": {"electrons": -0.034, "holes": 0.124}, "HSE06 with spin–orbit coupling": {"electrons": -0.034, "holes": 0.131}}, "alignment_as_calculated": "of type II, with electrons in the second layer and holes in the first, whose edges lie 0.60 eV apart, though its smaller barrier is near enough to zero for the method's error to change the type", "first_layer": {"material": "Si0.21875Ge0.78125", "cell": "one special quasirandom structure of 32 atoms", "unstrained_a_by_Vegards_law_A": 5.602, "mean_strain_in_plane_percent": -2.07, "strain_along_growth_axis_percent": 0.89, "mean_tensile_stress_in_plane_GPa": -3.9, "mean_bond_lengths_A": {"Ge–Ge": 2.417, "Si–Ge": 2.376, "Si–Si": 2.351}, "band_gap_eV": {"HSE06": 0.696, "HSE06 with spin–orbit coupling": 0.631}, "HSE06_valleys_above_conduction_edge_eV": {"Δ": [0.23, 0.23, 0.0], "X": [0.36, 0.37, 0.01], "L": [0.58, 0.58, 0.19, 0.19], "Γ": [1.05]}, "splitting_of_top_two_valence_bands_from_its_parents_under_this_strain_eV": 0.116, "small_cells_own_highest_level_above_the_valence_edge_eV": -0.008, "structure_before_relaxing": {"cell_A": [[7.758, 0.0, 0.0], [0.0, 10.972, 0.0], [0.0, 0.0, 8.023]], "symbols": ["Ge", "Si", "Ge", "Si", "Si", "Si", "Ge", "Ge", "Ge", "Si", "Ge", "Si", "Ge", "Ge", "Ge", "Ge", "Ge", "Ge", "Si", "Ge", "Ge", "Ge", "Ge", "Ge", "Ge", "Ge", "Ge", "Ge", "Ge", "Ge", "Ge", "Ge"], "positions_A": [[0.0, 0.0, 1.003], [0.0, 1.372, 3.008], [1.94, 2.743, 3.008], [1.94, 4.114, 1.003], [0.0, 0.0, 5.014], [0.0, 1.372, 7.02], [1.94, 2.743, 7.02], [1.94, 4.114, 5.014], [0.0, 5.486, 1.003], [0.0, 6.858, 3.008], [1.94, 8.229, 3.008], [1.94, 9.6, 1.003], [0.0, 5.486, 5.014], [0.0, 6.858, 7.02], [1.94, 8.229, 7.02], [1.94, 9.6, 5.014], [3.879, 0.0, 1.003], [3.879, 1.372, 3.008], [5.819, 2.743, 3.008], [5.819, 4.114, 1.003], [3.879, 0.0, 5.014], [3.879, 1.372, 7.02], [5.819, 2.743, 7.02], [5.819, 4.114, 5.014], [3.879, 5.486, 1.003], [3.879, 6.858, 3.008], [5.819, 8.229, 3.008], [5.819, 9.6, 1.003], [3.879, 5.486, 5.014], [3.879, 6.858, 7.02], [5.819, 8.229, 7.02], [5.819, 9.6, 5.014]]}, "structure_after_relaxing": {"cell_A": [[7.758, 0.0, 0.0], [0.0, 10.972, 0.0], [0.0, 0.0, 7.993]], "symbols": ["Ge", "Si", "Ge", "Si", "Si", "Si", "Ge", "Ge", "Ge", "Si", "Ge", "Si", "Ge", "Ge", "Ge", "Ge", "Ge", "Ge", "Si", "Ge", "Ge", "Ge", "Ge", "Ge", "Ge", "Ge", "Ge", "Ge", "Ge", "Ge", "Ge", "Ge"], "positions_A": [[0.02, 0.041, 1.002], [-0.016, 1.36, 3.015], [1.908, 2.75, 2.973], [1.923, 4.095, 1.004], [0.002, 0.064, 4.992], [0.008, 1.34, 6.976], [1.903, 2.756, 7.019], [1.929, 4.095, 4.992], [0.022, 5.494, 1.031], [0.009, 6.849, 2.99], [1.906, 8.255, 2.973], [1.924, 9.603, 1.006], [0.002, 5.52, 4.963], [0.003, 6.837, 7.0], [1.931, 8.273, 7.017], [1.901, 9.621, 4.989], [3.856, -0.013, 1.007], [3.896, 1.381, 2.989], [5.849, 2.719, 2.997], [5.837, 4.068, 1.03], [3.877, 0.018, 4.988], [3.871, 1.361, 7.002], [5.854, 2.728, 6.993], [5.832, 4.075, 4.964], [3.86, 5.456, 1.004], [3.871, 6.852, 2.993], [5.852, 8.224, 2.998], [5.831, 9.593, 1.003], [3.88, 5.485, 4.991], [3.875, 6.844, 6.998], [5.826, 8.246, 6.993], [5.857, 9.618, 4.992]]}}, "second_layer": {"material": "Si0.34375Ge0.65625", "cell": "one special quasirandom structure of 32 atoms", "unstrained_a_by_Vegards_law_A": 5.575, "mean_strain_in_plane_percent": -1.6, "strain_along_growth_axis_percent": 0.59, "mean_tensile_stress_in_plane_GPa": -3.0, "mean_bond_lengths_A": {"Ge–Ge": 2.418, "Si–Ge": 2.383, "Si–Si": 2.342}, "band_gap_eV": {"HSE06": 0.786, "HSE06 with spin–orbit coupling": 0.728}, "HSE06_valleys_above_conduction_edge_eV": {"Δ": [0.18, 0.17, 0.0], "X": [0.29, 0.28, 0.05], "L": [0.61, 0.6, 0.31, 0.33], "Γ": [1.33]}, "splitting_of_top_two_valence_bands_from_its_parents_under_this_strain_eV": 0.096, "small_cells_own_highest_level_above_the_valence_edge_eV": -0.01, "structure_before_relaxing": {"cell_A": [[7.758, 0.0, 0.0], [0.0, 10.972, 0.0], [0.0, 0.0, 7.961]], "symbols": ["Ge", "Ge", "Ge", "Si", "Ge", "Ge", "Ge", "Ge", "Si", "Ge", "Ge", "Ge", "Si", "Si", "Ge", "Ge", "Ge", "Ge", "Si", "Ge", "Ge", "Si", "Si", "Ge", "Si", "Si", "Si", "Ge", "Ge", "Ge", "Si", "Ge"], "positions_A": [[0.0, 0.0, 0.995], [0.0, 1.372, 2.985], [1.94, 2.743, 2.985], [1.94, 4.114, 0.995], [0.0, 0.0, 4.975], [0.0, 1.372, 6.966], [1.94, 2.743, 6.966], [1.94, 4.114, 4.975], [0.0, 5.486, 0.995], [0.0, 6.858, 2.985], [1.94, 8.229, 2.985], [1.94, 9.6, 0.995], [0.0, 5.486, 4.975], [0.0, 6.858, 6.966], [1.94, 8.229, 6.966], [1.94, 9.6, 4.975], [3.879, 0.0, 0.995], [3.879, 1.372, 2.985], [5.819, 2.743, 2.985], [5.819, 4.114, 0.995], [3.879, 0.0, 4.975], [3.879, 1.372, 6.966], [5.819, 2.743, 6.966], [5.819, 4.114, 4.975], [3.879, 5.486, 0.995], [3.879, 6.858, 2.985], [5.819, 8.229, 2.985], [5.819, 9.6, 0.995], [3.879, 5.486, 4.975], [3.879, 6.858, 6.966], [5.819, 8.229, 6.966], [5.819, 9.6, 4.975]]}, "structure_after_relaxing": {"cell_A": [[7.758, 0.0, 0.0], [0.0, 10.972, 0.0], [0.0, 0.0, 7.931]], "symbols": ["Ge", "Ge", "Ge", "Si", "Ge", "Ge", "Ge", "Ge", "Si", "Ge", "Ge", "Ge", "Si", "Si", "Ge", "Ge", "Ge", "Ge", "Si", "Ge", "Ge", "Si", "Si", "Ge", "Si", "Si", "Si", "Ge", "Ge", "Ge", "Si", "Ge"], "positions_A": [[-0.017, 0.003, 0.994], [-0.027, 1.392, 2.967], [1.932, 2.799, 2.944], [1.942, 4.169, 0.988], [-0.012, 0.008, 4.953], [-0.026, 1.393, 6.946], [1.967, 2.777, 6.971], [1.918, 4.146, 4.962], [0.007, 5.488, 0.964], [-0.026, 6.814, 2.971], [1.965, 8.204, 2.97], [1.941, 9.593, 0.987], [-0.017, 5.507, 4.985], [-0.028, 6.815, 6.944], [1.909, 8.197, 6.942], [1.946, 9.587, 4.96], [3.898, 0.025, 0.961], [3.904, 1.396, 2.971], [5.824, 2.775, 2.97], [5.815, 4.11, 0.989], [3.893, 0.031, 4.988], [3.905, 1.398, 6.943], [5.794, 2.755, 6.944], [5.84, 4.088, 4.961], [3.871, 5.493, 1.016], [3.906, 6.839, 2.943], [5.796, 8.198, 2.966], [5.819, 9.533, 0.987], [3.895, 5.517, 4.93], [3.905, 6.836, 6.97], [5.845, 8.192, 6.946], [5.814, 9.53, 4.96]]}}, "superlattice_before_relaxing": {"cell_A": [[7.758, 0.0, 0.0], [0.0, 10.972, 0.0], [0.0, 0.0, 31.847]], "symbols": ["Ge", "Si", "Ge", "Si", "Si", "Si", "Ge", "Ge", "Ge", "Si", "Ge", "Si", "Ge", "Ge", "Ge", "Ge", "Ge", "Ge", "Si", "Ge", "Ge", "Ge", "Ge", "Ge", "Ge", "Ge", "Ge", "Ge", "Ge", "Ge", "Ge", "Ge", "Ge", "Si", "Ge", "Si", "Si", "Si", "Ge", "Ge", "Ge", "Si", "Ge", "Si", "Ge", "Ge", "Ge", "Ge", "Ge", "Ge", "Si", "Ge", "Ge", "Ge", "Ge", "Ge", "Ge", "Ge", "Ge", "Ge", "Ge", "Ge", "Ge", "Ge", "Ge", "Ge", "Ge", "Si", "Ge", "Ge", "Ge", "Ge", "Si", "Ge", "Ge", "Ge", "Si", "Si", "Ge", "Ge", "Ge", "Ge", "Si", "Ge", "Ge", "Si", "Si", "Ge", "Si", "Si", "Si", "Ge", "Ge", "Ge", "Si", "Ge", "Ge", "Ge", "Ge", "Si", "Ge", "Ge", "Ge", "Ge", "Si", "Ge", "Ge", "Ge", "Si", "Si", "Ge", "Ge", "Ge", "Ge", "Si", "Ge", "Ge", "Si", "Si", "Ge", "Si", "Si", "Si", "Ge", "Ge", "Ge", "Si", "Ge"], "positions_A": [[0.02, 0.041, 1.002], [7.743, 1.36, 3.015], [1.908, 2.75, 2.973], [1.923, 4.095, 1.004], [0.002, 0.064, 4.992], [0.008, 1.34, 6.976], [1.903, 2.756, 7.019], [1.929, 4.095, 4.992], [0.022, 5.494, 1.031], [0.009, 6.849, 2.99], [1.906, 8.255, 2.973], [1.924, 9.603, 1.006], [0.002, 5.52, 4.963], [0.003, 6.837, 7.0], [1.931, 8.273, 7.017], [1.901, 9.621, 4.989], [3.856, 10.959, 1.007], [3.896, 1.381, 2.989], [5.849, 2.719, 2.997], [5.837, 4.068, 1.03], [3.877, 0.018, 4.988], [3.871, 1.361, 7.002], [5.854, 2.728, 6.993], [5.832, 4.075, 4.964], [3.86, 5.456, 1.004], [3.871, 6.852, 2.993], [5.852, 8.224, 2.998], [5.831, 9.593, 1.003], [3.88, 5.485, 4.991], [3.875, 6.844, 6.998], [5.826, 8.246, 6.993], [5.857, 9.618, 4.992], [0.02, 0.041, 8.995], [7.743, 1.36, 11.008], [1.908, 2.75, 10.966], [1.923, 4.095, 8.997], [0.002, 0.064, 12.985], [0.008, 1.34, 14.969], [1.903, 2.756, 15.011], [1.929, 4.095, 12.985], [0.022, 5.494, 9.024], [0.009, 6.849, 10.983], [1.906, 8.255, 10.966], [1.924, 9.603, 8.999], [0.002, 5.52, 12.956], [0.003, 6.837, 14.993], [1.931, 8.273, 15.01], [1.901, 9.621, 12.981], [3.856, 10.959, 9.0], [3.896, 1.381, 10.982], [5.849, 2.719, 10.99], [5.837, 4.068, 9.023], [3.877, 0.018, 12.981], [3.871, 1.361, 14.995], [5.854, 2.728, 14.986], [5.832, 4.075, 12.956], [3.86, 5.456, 8.996], [3.871, 6.852, 10.986], [5.852, 8.224, 10.991], [5.831, 9.593, 8.996], [3.88, 5.485, 12.984], [3.875, 6.844, 14.991], [5.826, 8.246, 14.985], [5.857, 9.618, 12.984], [7.742, 0.003, 16.98], [7.732, 1.392, 18.953], [1.932, 2.799, 18.929], [1.942, 4.169, 16.973], [7.747, 0.008, 20.939], [7.733, 1.393, 22.932], [1.967, 2.777, 22.956], [1.918, 4.146, 20.947], [0.007, 5.488, 16.95], [7.732, 6.814, 18.956], [1.965, 8.204, 18.955], [1.941, 9.593, 16.972], [7.741, 5.507, 20.97], [7.73, 6.815, 22.929], [1.909, 8.197, 22.928], [1.946, 9.587, 20.946], [3.898, 0.025, 16.946], [3.904, 1.396, 18.956], [5.824, 2.775, 18.956], [5.815, 4.11, 16.974], [3.893, 0.031, 20.973], [3.905, 1.398, 22.929], [5.794, 2.755, 22.93], [5.84, 4.088, 20.946], [3.871, 5.493, 17.001], [3.906, 6.839, 18.929], [5.796, 8.198, 18.952], [5.819, 9.533, 16.973], [3.895, 5.517, 20.915], [3.905, 6.836, 22.955], [5.845, 8.192, 22.931], [5.814, 9.53, 20.945], [7.742, 0.003, 24.91], [7.732, 1.392, 26.883], [1.932, 2.799, 26.86], [1.942, 4.169, 24.904], [7.747, 0.008, 28.869], [7.733, 1.393, 30.862], [1.967, 2.777, 30.887], [1.918, 4.146, 28.878], [0.007, 5.488, 24.881], [7.732, 6.814, 26.887], [1.965, 8.204, 26.886], [1.941, 9.593, 24.903], [7.741, 5.507, 28.901], [7.73, 6.815, 30.86], [1.909, 8.197, 30.858], [1.946, 9.587, 28.876], [3.898, 0.025, 24.877], [3.904, 1.396, 26.887], [5.824, 2.775, 26.887], [5.815, 4.11, 24.905], [3.893, 0.031, 28.904], [3.905, 1.398, 30.859], [5.794, 2.755, 30.86], [5.84, 4.088, 28.877], [3.871, 5.493, 24.932], [3.906, 6.839, 26.86], [5.796, 8.198, 26.882], [5.819, 9.533, 24.903], [3.895, 5.517, 28.846], [3.905, 6.836, 30.886], [5.845, 8.192, 30.862], [5.814, 9.53, 28.876]]}, "superlattice_after_relaxing": {"cell_A": [[7.758, 0.0, 0.0], [0.0, 10.972, 0.0], [0.0, 0.0, 31.847]], "symbols": ["Ge", "Si", "Ge", "Si", "Si", "Si", "Ge", "Ge", "Ge", "Si", "Ge", "Si", "Ge", "Ge", "Ge", "Ge", "Ge", "Ge", "Si", "Ge", "Ge", "Ge", "Ge", "Ge", "Ge", "Ge", "Ge", "Ge", "Ge", "Ge", "Ge", "Ge", "Ge", "Si", "Ge", "Si", "Si", "Si", "Ge", "Ge", "Ge", "Si", "Ge", "Si", "Ge", "Ge", "Ge", "Ge", "Ge", "Ge", "Si", "Ge", "Ge", "Ge", "Ge", "Ge", "Ge", "Ge", "Ge", "Ge", "Ge", "Ge", "Ge", "Ge", "Ge", "Ge", "Ge", "Si", "Ge", "Ge", "Ge", "Ge", "Si", "Ge", "Ge", "Ge", "Si", "Si", "Ge", "Ge", "Ge", "Ge", "Si", "Ge", "Ge", "Si", "Si", "Ge", "Si", "Si", "Si", "Ge", "Ge", "Ge", "Si", "Ge", "Ge", "Ge", "Ge", "Si", "Ge", "Ge", "Ge", "Ge", "Si", "Ge", "Ge", "Ge", "Si", "Si", "Ge", "Ge", "Ge", "Ge", "Si", "Ge", "Ge", "Si", "Si", "Ge", "Si", "Si", "Si", "Ge", "Ge", "Ge", "Si", "Ge"], "positions_A": [[0.013, 0.019, 1.055], [7.739, 1.355, 3.04], [1.906, 2.745, 2.962], [1.925, 4.106, 1.001], [0.002, 0.062, 5.006], [0.007, 1.338, 6.98], [1.902, 2.754, 7.015], [1.929, 4.087, 4.983], [0.011, 5.502, 0.978], [0.007, 6.843, 2.959], [1.907, 8.252, 2.968], [1.926, 9.603, 1.005], [0.003, 5.516, 4.941], [0.004, 6.831, 6.987], [1.931, 8.267, 7.01], [1.899, 9.616, 4.984], [3.865, 10.966, 0.957], [3.898, 1.371, 2.963], [5.849, 2.714, 2.987], [5.833, 4.049, 1.009], [3.876, 0.015, 4.971], [3.871, 1.358, 6.99], [5.854, 2.726, 6.984], [5.831, 4.072, 4.952], [3.866, 5.452, 1.012], [3.872, 6.85, 2.996], [5.85, 8.222, 2.98], [5.832, 9.563, 0.958], [3.878, 5.481, 4.989], [3.875, 6.838, 6.998], [5.826, 8.241, 6.982], [5.858, 9.616, 4.979], [0.02, 0.034, 8.99], [7.742, 1.353, 10.995], [1.907, 2.743, 10.959], [1.923, 4.092, 8.994], [0.002, 0.071, 12.973], [0.002, 1.357, 14.946], [1.906, 2.77, 15.02], [1.926, 4.088, 12.978], [0.02, 5.491, 9.018], [0.01, 6.849, 10.98], [1.904, 8.257, 10.953], [1.924, 9.599, 8.986], [0.001, 5.519, 12.955], [-0.0, 6.812, 15.017], [1.934, 8.239, 14.968], [1.897, 9.619, 12.968], [3.857, 10.954, 8.99], [3.897, 1.373, 10.977], [5.85, 2.71, 10.977], [5.835, 4.063, 9.015], [3.877, 0.015, 12.984], [3.878, 1.378, 14.989], [5.853, 2.753, 14.978], [5.835, 4.073, 12.936], [3.859, 5.454, 9.001], [3.868, 6.852, 10.992], [5.853, 8.224, 10.995], [5.832, 9.586, 8.991], [3.881, 5.475, 12.985], [3.88, 6.822, 15.003], [5.825, 8.235, 14.996], [5.861, 9.617, 12.995], [7.748, 0.027, 16.926], [7.734, 1.397, 18.926], [1.934, 2.803, 18.94], [1.939, 4.158, 16.977], [7.745, 0.012, 20.923], [7.733, 1.393, 22.928], [1.968, 2.778, 22.961], [1.916, 4.153, 20.955], [0.017, 5.48, 17.0], [7.734, 6.82, 18.985], [1.962, 8.207, 18.959], [1.938, 9.596, 16.974], [7.74, 5.511, 20.991], [7.731, 6.82, 22.943], [1.908, 8.203, 22.936], [1.946, 9.592, 20.95], [3.889, 0.02, 16.995], [3.904, 1.407, 18.982], [5.825, 2.78, 18.965], [5.821, 4.13, 16.996], [3.895, 0.033, 20.99], [3.906, 1.399, 22.942], [5.794, 2.756, 22.939], [5.842, 4.091, 20.958], [3.863, 5.497, 16.992], [3.904, 6.842, 18.925], [5.799, 8.2, 18.967], [5.821, 9.566, 17.017], [3.897, 5.522, 20.915], [3.906, 6.841, 22.956], [5.847, 8.196, 22.941], [5.814, 9.531, 20.957], [7.741, 0.009, 24.917], [7.731, 1.398, 26.896], [1.933, 2.804, 26.867], [1.941, 4.17, 24.907], [7.746, 0.001, 28.88], [7.738, 1.376, 30.884], [1.963, 2.763, 30.88], [1.919, 4.153, 28.885], [0.008, 5.489, 24.886], [7.731, 6.814, 26.889], [1.966, 8.202, 26.899], [1.941, 9.597, 24.916], [7.742, 5.511, 28.902], [7.736, 6.84, 30.838], [1.904, 8.235, 30.902], [1.949, 9.59, 28.889], [3.898, 0.029, 24.888], [3.906, 1.404, 26.893], [5.825, 2.783, 26.899], [5.817, 4.112, 24.913], [3.895, 0.034, 28.903], [3.899, 1.383, 30.866], [5.797, 2.731, 30.869], [5.839, 4.091, 28.897], [3.871, 5.493, 24.929], [3.907, 6.836, 26.855], [5.795, 8.197, 26.879], [5.819, 9.538, 24.908], [3.894, 5.527, 28.847], [3.901, 6.862, 30.875], [5.851, 8.205, 30.852], [5.811, 9.53, 28.865]]}, "run_times": ["r²SCAN+rVV10 relaxation of a strained layer in VASP, 2 runs (32 atoms): 1,444 to 2,103 s each on 16 vCPUs (Intel Xeon).", "r²SCAN and HSE06 levels of a strained layer in VASP, 2 runs (32 atoms): 2,721 to 3,837 s each on 16 vCPUs (AMD EPYC, Intel Xeon).", "r²SCAN levels of a strained layer, without and with spin–orbit coupling, in VASP, 2 runs (32 atoms): 798 to 928 s each on 16 vCPUs (AMD EPYC, Intel Xeon).", "r²SCAN relaxation of the superlattice in VASP (128 atoms): 1,487 s on 60 vCPUs (AMD EPYC)."]}